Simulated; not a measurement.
{"formula": "NaAlNpO5", "space_group": "C2/c", "property": "Mössbauer parameters", "of": {"nucleus": "237Np"}, "method": {"name": "r²SCAN", "program": "dft", "known_error": "In our tests its isomer shifts missed 6 measured ones by 6 mm/s on average, of a range of 92."}, "notes": ["The parameters are for atoms at rest. They are calculated with harder PAW data than usual. Velocities are for the γ ray of 59.54 keV. They are calculated without the U, on the structure and in the magnetic order that r²SCAN+U gave. The coupling is eQVzz, for the ground level's tabulated quadrupole moment Q of +3886 mb (Stone, IAEA, INDC(NDS)-0833, 2021).", "The isomer shift is against NpAl₂, from the density at the nucleus by a straight line that is fitted to the measured shifts of 6 sites. So few sites, of which only one is in a metal, make the known error itself unsure. The one of Np(VI) was missed by 16 mm/s when it was left out of the fit. We haven't compared this nucleus's calculated couplings with measured ones.", "Spin–orbit coupling is left out, which can move the gradients at and beside Np. In our tests it moved some heavy elements' by next to nothing, and Bi's in Bi₂Se₃ by over half.", "The gradients are those of the magnetic state, whose order, uneven filling of the orbitals or slight distortion can give a site a gradient or an asymmetry that the structure's symmetry forbids.", "The remaining notes are on the crystal's structure and ground state.", "The ground state's moments on neptunium are the spins alone, without the orbital moments that spin–orbit coupling brings. The real moments on neptunium, and their order, may be quite different, or they may vanish.", "With spin–orbit coupling a gap in r²SCAN+U is usually too narrow, so it needn't be nearer the real one than the gap without.", "r²SCAN+U can choose the wrong magnetic order, or give one to a crystal that really has none."], "caution": "The crystal's structure or ground state is in some doubt; see the notes after the results.", "values": {"sites": {"Np": {"isomer_shift_mm_per_s": -64, "quadrupole_coupling_mm_per_s": null}}}, "structure": {"cell": {"a": 6.933, "b": 9.119, "c": 7.785, "beta": 115.43}, "sites": [["Na", "4e", 0, 0.3373, 0.25], ["Al", "4e", 0, 0.6871, 0.25], ["Np", "4a", 0, 0, 0], ["O", "4e", 0, 0.0837, 0.25], ["O", "8f", 0.1061, 0.2004, 0.6269], ["O", "8f", 0.1912, 0.4343, 0.9092]], "relaxed_in": "r²SCAN+U (U = 1 eV on Np)", "starting_structure": "a calculated one from the Alexandria database"}, "ground_state": {"method": "r²SCAN+U", "program": "dft", "energy_above_hull_meV_per_atom": 82, "magnetic_order": "antiferromagnetic"}, "notes_on_the_results": {"notes": ["At Np the calculation gives a quadrupole coupling eQVzz of −14.11 mm/s, from Vzz = −7.21 at 38° to its shortest bond (to O) and η = 0.44, with Vzz in 10²¹ V/m².", "No quadrupole coupling is given as a value, since the f shell may be partly filled, and this calculation can't be relied on for which of its orbitals are filled.", "No hyperfine field is given, since at Np it usually comes mostly from the 5f electrons' orbital moment, which needs spin–orbit coupling.", "The remaining notes are on the crystal's structure and ground state.", "The electrons with a U may settle in several states, and this is the lowest that a search found in this cell."]}, "run_times": {"this_property": ["r²SCAN single point, 2 runs (32 atoms, spin-polarised): 31 s (24 k-points) and 67 s (90 k-points) on 16 vCPUs (Intel Xeon).", "r²SCAN single point with electric field gradients (32 atoms, 90 k-points, spin-polarised, 800 eV cutoff): 3.2 min on 16 vCPUs (Intel Xeon).", "Together these used 78 vCPU-minutes."]}}